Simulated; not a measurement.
{"formula": "CaMg2Au4Zn", "space_group": "R-3m", "property": "Mössbauer parameters", "of": {"nucleus": "197Au"}, "method": {"name": "r²SCAN", "program": "dft", "known_error": "Those of linear gold(I) were 11 to 38% too small, and those of square-planar gold(III) up to 1.9 mm/s off, most of all where the measured one is near zero."}, "notes": ["Spin–orbit coupling is left out, which can move the gradients at and beside Au. In our tests it moved some heavy elements' by next to nothing, and Bi's in Bi₂Se₃ by over half.", "The line was fitted to shifts from −1.47 to +2.45 mm/s, so one outside that range may be further off."], "structure": {"cell": {"a": 4.567, "c": 25.562}, "sites": [["Ca", "3a", 0, 0, 0], ["Mg", "6c", 0, 0, 0.24], ["Au", "6c", 0, 0, 0.1299], ["Au", "6c", 0, 0, 0.3977], ["Zn", "3b", 0, 0, 0.5]], "relaxed_in": "r²SCAN", "starting_structure": "a calculated one from the Alexandria database"}, "values": {"sites": {"Au1": {"isomer_shift_mm_per_s": null, "quadrupole_splitting_mm_per_s": 0.74, "Vzz_1e21_V_per_m2": 6.94, "asymmetry": 0, "Vzz_axis": "along c (towards a neighbouring Mg)"}, "Au2": {"isomer_shift_mm_per_s": null, "quadrupole_splitting_mm_per_s": null}}}, "ground_state": {"method": "r²SCAN", "program": "dft", "energy_above_hull_meV_per_atom": 71, "magnetic_order": "none"}, "notes_on_the_results": {"notes": ["The parameters are for atoms at rest. Velocities are for the γ ray of 77.3 keV. The splitting has the sign of eQVzz, for the ground level's tabulated quadrupole moment Q of +547 mb (Stone, IAEA, INDC(NDS)-0833, 2021). A site's number counts its element's sites in the structure's order.", "At Au1 the isomer shift comes out as +3.38 mm/s.", "At Au2 the isomer shift comes out as +6.15 mm/s.", "At Au2 the calculation gives a quadrupole splitting of 0.00 mm/s, from Vzz = +0.037 along c (towards a neighbouring Zn) and η = 0 (a coarser mesh of k-points changes it by 0.03 mm/s), with Vzz in 10²¹ V/m². The mesh changes the quadrupole splitting by more than its size, so it isn't given as a value.", "By Löwdin's projections in the DFT code, Au1's d orbitals hold 9.81 electrons, and dxy + dx²−y² − (dxz + dyz)/2 − dz² is 0.00, with z along the axis of Vzz; Au2's d orbitals hold 9.78 electrons, and dxy + dx²−y² − (dxz + dyz)/2 − dz² is 0.00, with z along the axis of Vzz. These counts move charge from anions to cations, so they compare only between sites with like neighbours, and to about 0.03 electron. A positive imbalance makes Vzz more positive, but uneven p orbitals, which aren't counted, often outweigh it.", "The isomer shift is against a source in Pt, from the density at the nucleus by a straight line that is fitted to the measured shifts of 12 sites. It misses those by nearly a fifth of their range, so the shift isn't given as a value."]}, "run_times": {"this_property": ["r²SCAN single point with electric field gradients (8 atoms, 2,916 k-points): 2.0 min on 4 vCPUs (Intel Xeon).", "r²SCAN single point with electric field gradients on a coarser k-mesh as a check (8 atoms, 1,372 k-points): 89 s on 4 vCPUs (Intel Xeon).", "r²SCAN single point (8 atoms, 722 k-points): 40 s on 4 vCPUs (Intel Xeon).", "Together these used 16 vCPU-minutes."]}}